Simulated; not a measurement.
{"formula": "PaGeMoO6", "space_group": "P-31c", "property": "magnetic ordering temperature, exchange couplings and magnons", "method": {"name": "r²SCAN+U (U = 2.7 eV on Mo) fit to collinear orders' energies, with a classical Monte Carlo", "program": "Our DFT code and UppASD 6.0.2", "known_error": "On oxides and fluorides with a U it was mostly too low, and came within a quarter of the measured ordering temperature for 7 of 9 in our first test but only 1 of 11 in a second, where it gave 0.1 to 2 times the measured one, and it was far too high for a ferromagnetic iodide."}, "notes": ["These values belong to the calculated collinear order, which may well not be the real one, and another order would have others.", "The couplings are from the energies of collinear orders, with the relaxed crystal held. 11 runs were made, in cells of up to 36 atoms. The k-meshes have 24 to 48 points.", "The model leaves out anisotropy, which can hold a collinear order against a small gain.", "The Curie–Weiss temperature is much rougher than an ordering temperature, and can have the wrong sign where couplings compete.", "A coupling's neighbours are the number of such pairs that an atom of its first site has, on average.", "With the same couplings, quantum spins S would have mean-field and Curie–Weiss temperatures (S + 1)/S times as large as these classical ones.", "With a U the couplings and magnons may still be too strong. Classical spins order too low, which can hide that in the temperature.", "The values leave out spin–orbit coupling.", "The remaining notes are on the crystal's structure and ground state.", "Few compounds of Pa have been made, so a missing competing phase is likelier than usual.", "In r²SCAN+U, our DFT code puts Mo₂O₃, of which our lists have no measured sample, 0.2 eV per Mo below a mixture of Mo and MoO₂, with the metal at its fitted energy. VASP, whose U acts on other orbitals, puts it 0.1 eV above. So the energy of a reaction in which trivalent Mo changes its valence is unsure by a few tenths of an eV per Mo, which can bear on the energy above the hull.", "The gap in r²SCAN+U may be too narrow, but a U on Mo or W can also open a gap in a crystal that is really a metal.", "r²SCAN+U can choose the wrong magnetic order, or give one to a crystal that really has none."], "caution": "Some of these results are doubtful; see the notes after them.", "values": {"neel_temperature_K": null, "mean_field_temperature_K": null, "curie_weiss_temperature_K": -35, "model_keeps_the_order": false, "magnon_bandwidth_meV": null, "mean_spins_with_what_they_induce_μB": {"Mo": 3.0}, "chief_couplings": [{"pair": "Mo–Mo", "distance_Å": 4.39, "neighbours": 2, "spins": "opposed", "J_meV": -2.43}, {"pair": "Mo–Mo", "distance_Å": 5.34, "neighbours": 6, "spins": "67% opposed", "J_meV": -0.9}, {"pair": "Mo–Mo", "distance_Å": 6.91, "neighbours": 6, "spins": "33% opposed", "J_meV": 0.21}]}, "structure": {"cell": {"a": 5.336, "c": 8.78}, "sites": [["Pa", "2c", "1/3", "2/3", 0.25], ["Ge", "2d", "2/3", "1/3", 0.25], ["Mo", "2b", 0, 0, 0], ["O", "12i", 0.0393, 0.3623, 0.6308]], "relaxed_in": "r²SCAN+U (U = 2.7 eV on Mo)", "starting_structure": "a calculated one from the Alexandria database"}, "ground_state": {"method": "r²SCAN+U", "program": "our DFT code", "energy_above_hull_meV_per_atom": 147, "magnetic_order": "antiferromagnetic"}, "notes_on_the_results": {"notes": ["They are fitted to E = −Σ J e·e over pairs of unit vectors, so a positive J favours parallel spins. There are 4 couplings, out to 8.8 Å, which take in those of longer bonds. Of the couplings, 1 is too small to tell from none, and taken as none. The fit has no separate term for one bond within that reach, at 6.91 Å, so its coupling is either missing or taken in by others. The fit misses the energies by 0.00 meV per spin, where those energies span 8.1 meV per spin.", "All of one atom's couplings add up to: Mo +7.08 meV. In such a sum each counts as positive where it favours this order. In the model, parallel spins lie 8.1 meV per spin above this order, with the structure held.", "Cooled in UppASD, the model ends in a spiral or canted state, 0.61 meV per spin below this order. That gain is 14.6% of the cooled state's energy. In that state the Mo–Mo pairs at 5.34 Å that are parallel in this order have a mean cosine of −0.50, and the Mo–Mo pairs at 5.34 Å that are opposed in this order have a mean cosine of −0.50.", "In a classical Monte Carlo (UppASD) the cooled state orders at 18 K, against 32 K in mean field. Since that state isn't the collinear order that was calculated, neither of its temperatures is given as a value."]}, "run_times": {"this_property": ["Our DFT code, r²SCAN+U single point, 9 runs (36 atoms, spin-polarised): from 10 s (24 k-points) to 2.0 min (48 k-points) on 16 vCPUs, summing to 4.2 min.", "Our DFT code, r²SCAN+U single point, 2 runs (18 atoms, 48 k-points, spin-polarised): 10 s each on 4 vCPUs (AMD EPYC).", "UppASD, classical Heisenberg Monte Carlo temperature scan with the model's ground state (4 spins and 28 couplings per cell, supercells of some thousands of spins): 45 s on 16 vCPUs (AMD EPYC).", "Together these used 80 vCPU-minutes."]}}